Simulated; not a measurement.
{"material": "NbC on InGaAs₂(001)", "family": "semiconductors under one contact", "design": {"semiconductor": "InGaAs2", "face": "(001)", "contact": "NbC"}, "name": "NbC on InGaAs₂(001)", "semiconductor": "InGaAs2", "semiconductor_face": "(001)", "contact": "NbC", "contact_structure": "rock salt", "contact_space_group": "Fm-3m", "spin": "none, so any magnetic order is left out", "terminating_element": null, "segregated_element": null, "method": "Periodic cells of alternating semiconductor and contact, each with two interfaces and its own orientation of the contact, which takes the strain. The learned potential PET-MAD chose each cell's endings and arrangement. Our DFT code then relaxed all but the semiconductor's middle in r²SCAN (PAW, 480 eV). A barrier joins r²SCAN's Fermi level to the bulk's HSE06 band edges through the electrostatic potential in that middle, with spin–orbit coupling in the valence edge. It and the interface energy are means of the cell's two interfaces. The interface energy is against the bulk semiconductor and the strained contact, whose strain energy is the learned potential's, at the chemical potentials given, which are in the middle of any range that is left free, and against the pure element for any added atoms. That with no reservoir has each cell at the potentials that favour it least, of those that the two crystals allow with the difference between the two mixed elements held as given. A relaxation has settled once its forces are under 0.12 eV/Å and the next step promises under 0.03 eV, or once they are under 0.35 eV/Å and two steps have gained under 0.03 eV.", "check_against_measurements": {"summary": "The calculated electron barriers were compared with 84 published values, for cleanly laid metals and a few silicides on 16 semiconductors, and their difference between two semiconductors under one contact was 0.42 eV off (root mean square), or 0.38 eV without two partly finished cases. Diamond, SiC, GaN and ZnO were then set aside, as their barriers had been 0.6 to 1.2 eV off in separate checks of changing the contact, and on the other eleven it was 0.30 eV off, against 0.58 eV for predicting none, with barriers that were 0.16 eV too low on average, and nearly 0.4 eV on ZnS, ZnTe and CdTe. The difference between two contacts on one III–V crystal was worse than predicting none, and so was that between two nitrides or other such compounds on Si or Ge. On Ge, counting a later comparison, six of the seven contacts that were calculated under 0.35 eV measure 0.49 to 0.60. The ordered alloys, InAs, GaSb, AlSb, AlP, BP, BAs, BeTe, CdSe, the polar faces of CdS, compound contacts on any of these but Si and Ge, hole barriers, interface energies and the effect of changing the face are unchecked.", "properties": {"electron barrier": {"bar": "missed, with an error in a change of 0.42 eV, against a bar of 0.40 and 1.50 for predicting no change, once two partly finished cases are counted", "least_change_taken_as_resolved": "0.45 eV"}}, "failed": {"a barrier's change between two contacts on one III–V crystal": "an error in a change of 0.22 eV, against a bar of 0.40 and 0.17 for predicting no change", "a barrier's change between two nitrides or other such compounds on Si or Ge": "an error in a change of 0.36 eV, against a bar of 0.40 and 0.26 for predicting no change"}}, "notes": ["arsenic's chemical potential is against its layers as r²SCAN relaxed them, which lie much further apart than in grey arsenic", "every interface is clean and at 0 K; the search lets the outer 3 to 4 Å of each crystal mix, which for a reactive metal can take up most or all of the contact, as that may be only 11 Å thick", "the search is short and can miss the lowest arrangement, and the barriers have no image lowering or band bending", "the k-mesh is shifted to leave out the zone's centre, so states at a band's very edge aren't sampled; a negative barrier means that the Fermi level lies in the band, and its size is rough", "VASP supplied the band edges' small steps from the k-mesh to the true extrema, and the spin–orbit shift", "the two mixed elements' chemical potentials differ as the energies of formation of InAs and GaAs do, or as nearly as the contact allows", "InGaAs₂ is an ordered crystal, which stands for the alloy with equal parts"], "caution": "Some of these results are doubtful; see the notes after them.", "electron_barrier_eV": -0.06, "hole_barrier_eV": 0.58, "hse06_band_gap_eV": 0.52, "interface_energy_J_per_m2": 1.0, "interface_energy_with_no_reservoir_J_per_m2": 1.76, "values_are": "means over the cells", "cells_without_a_result": 0, "barrier_standard_error_eV": 0.08, "barrier_standard_error_is": "from the difference between a cell's two interfaces", "chemical_potentials_against_the_elements_eV": {"In": -0.36, "Ga": -0.49, "As": -0.36, "Nb": -0.69, "C": -0.69}, "cells": [{"contact_face": "(110)", "contact_strains_percent": [3.6, -2.3], "area_angstrom2": 86.3, "formula": "C36As43Ga20In20Nb48", "electron_barrier_eV": -0.06, "hole_barrier_eV": 0.57, "interface_energy_J_per_m2": 0.95, "rough_electron_barriers_at_the_semiconductors_upper_and_lower_faces_from_the_field_in_its_middle_eV": [-0.25, 0.14], "k_mesh": [4, 4, 1], "largest_force_eV_per_angstrom": 0.121, "relaxation_settled": true, "thickest_mixed_layer_angstrom": 0.0, "contact_atoms": 84, "contact_atoms_over_3.6_angstrom_from_the_semiconductors": 48, "structure_from_the_learned_potential": {"lattice_angstrom": [[4.154, 8.308, 0.0], [-8.308, 4.154, 0.0], [5.386, 0.61, 36.228]], "species": ["C", "C", "C", "C", "Nb", "Nb", "C", "C", "Nb", "Nb", "Nb", "Nb", "Nb", "Nb", "Nb", "Nb", "Nb", "Nb", "C", "C", "C", "C", "C", "C", "Nb", "Nb", "Nb", "Nb", "Nb", "Nb", "As", "As", "As", "As", "As", "In", "In", "In", "In", "In", "As", "As", "As", "As", "As", "Ga", "Ga", "Ga", "Ga", "Ga", "As", "As", "As", "As", "As", "In", "In", "In", "In", "In", "As", "As", "As", "As", "As", "Ga", "Ga", "Ga", "Ga", "Ga", "As", "As", "As", "As", "As", "In", "In", "In", "In", "In", "As", "As", "As", "As", "As", "Ga", "Ga", "Ga", "Ga", "Ga", "As", "As", "As", "As", "As", "In", "In", "In", "In", "In", "As", "As", "As", "As", "Ga", "Ga", "As", "Ga", "Ga", "Ga", "As", "As", "As", "Nb", "Nb", "Nb", "Nb", "Nb", "Nb", "C", "C", "C", "C", "C", "C", "Nb", "Nb", "Nb", "Nb", "Nb", "Nb", "Nb", "Nb", "Nb", "Nb", "Nb", "C", "Nb", "C", "C", "C", "C", "C", "Nb", "Nb", "Nb", "Nb", "Nb", "Nb", "C", "C", "C", "C", "C", "C", "Nb", "Nb", "Nb", "Nb", "Nb", "Nb", "C", "C", "C", "C", "C", "C"], "cartesian_positions_angstrom": [[-5.844, 6.495, -16.298], [-3.047, 5.114, -16.276], [-0.294, 3.736, -16.259], [-3.76, 10.653, -16.208], [-6.875, 4.381, -16.19], [-2.007, 7.206, -16.173], [-0.978, 9.277, -16.153], [1.788, 7.89, -16.128], [-4.785, 8.614, -16.156], [-1.325, 1.654, -16.181], [0.751, 5.819, -16.143], [-4.09, 3.029, -16.176], [-4.459, 5.819, -14.833], [1.11, 3.001, -14.794], [-1.661, 4.443, -14.77], [-2.359, 9.95, -14.712], [3.166, 7.221, -14.673], [0.408, 8.569, -14.557], [-3.436, 7.894, -14.577], [0.098, 0.937, -14.581], [-0.633, 6.513, -14.543], [-2.714, 2.367, -14.575], [2.136, 5.089, -14.557], [-5.477, 3.745, -14.591], [-1.256, 1.784, -13.162], [-4.94, 8.312, -13.155], [-2.114, 7.101, -13.137], [-6.738, 4.596, -13.15], [0.722, 5.655, -13.115], [-4.024, 3.218, -13.163], [-1.262, 9.433, -12.354], [1.927, 7.847, -12.375], [-4.356, 5.788, -12.22], [0.971, 3.002, -12.134], [-1.611, 4.438, -12.069], [2.15, 5.792, -10.431], [-2.113, 11.053, -10.27], [-2.102, 1.985, -10.365], [-1.977, 6.66, -10.256], [-6.307, 5.696, -10.012], [-4.159, 10.366, -8.74], [-0.012, 10.446, -8.724], [0.109, 6.232, -8.703], [-4.097, 6.23, -8.655], [-0.118, 2.076, -8.571], [-4.109, 4.164, -7.271], [-4.147, 8.306, -7.302], [-0.06, -0.029, -7.272], [0.003, 4.196, -7.271], [0.02, 8.322, -7.335], [-6.237, 4.144, -5.946], [2.092, 4.16, -5.929], [2.05, 8.307, -5.91], [-2.06, 4.16, -5.903], [-2.06, 8.308, -5.953], [-2.077, 10.385, -4.323], [-6.231, 6.231, -4.323], [2.077, 6.231, -4.323], [-2.077, 2.077, -4.323], [-2.077, 6.231, -4.323], [-4.154, 2.077, -2.726], [-4.154, 6.231, -2.726], [-4.154, 10.385, -2.726], [0.0, 2.077, -2.726], [0.0, 6.231, -2.726], [-4.154, 4.154, -1.363], [-4.154, 8.308, -1.363], [0.0, 0.0, -1.363], [0.0, 4.154, -1.363], [0.0, 8.308, -1.363], [-6.231, 4.154, 0.0], [2.077, 4.154, 0.0], [2.077, 8.308, 0.0], [-2.077, 4.154, 0.0], [-2.077, 8.308, 0.0], [-2.077, 10.385, 1.597], [-6.231, 6.231, 1.597], [2.077, 6.231, 1.597], [-2.077, 2.077, 1.597], [-2.077, 6.231, 1.597], [-4.154, 2.077, 3.195], [-4.154, 6.231, 3.195], [-4.154, 10.385, 3.195], [0.0, 2.077, 3.195], [0.0, 6.231, 3.195], [-4.154, 4.154, 4.557], [-4.154, 8.308, 4.557], [0.0, 0.0, 4.557], [0.0, 4.154, 4.557], [0.0, 8.308, 4.557], [-6.265, 4.093, 5.965], [2.021, 4.18, 5.846], [2.07, 8.238, 5.978], [-2.014, 4.097, 5.904], [-2.017, 8.344, 6.013], [-6.878, 6.268, 7.33], [-1.871, 6.159, 7.487], [-1.653, 2.026, 7.511], [1.92, 6.118, 7.571], [-1.954, 10.412, 7.725], [-4.372, 6.357, 8.259], [-4.311, 10.278, 9.141], [-3.744, 2.423, 9.146], [0.03, 6.118, 9.468], [-4.768, 4.717, 9.935], [-3.676, 7.944, 9.939], [0.094, 1.576, 9.929], [3.158, 7.772, 10.908], [0.546, 9.138, 11.006], [-0.117, 4.261, 11.118], [-2.084, 10.524, 11.207], [-2.732, 5.644, 11.424], [-5.738, 7.197, 11.427], [-6.711, 4.845, 12.064], [-1.831, 7.943, 12.104], [-4.517, 9.413, 12.102], [0.964, 6.667, 12.099], [-3.934, 3.478, 12.161], [-1.207, 2.045, 12.179], [0.265, 1.559, 13.567], [2.306, 5.767, 13.543], [-3.232, 8.522, 13.563], [-5.259, 4.324, 13.582], [-0.452, 7.126, 13.572], [-2.502, 2.947, 13.633], [1.272, 3.685, 13.625], [-4.255, 6.405, 13.63], [-1.464, 5.01, 13.648], [3.36, 7.81, 13.764], [0.605, 9.185, 13.781], [-2.162, 10.585, 13.831], [-6.66, 5.056, 15.138], [-1.836, 7.787, 15.13], [0.929, 6.394, 15.142], [-4.617, 9.176, 15.154], [-3.89, 3.66, 15.195], [-5.649, 7.123, 15.14], [-1.106, 2.282, 15.185], [-2.849, 5.721, 15.154], [-0.092, 4.34, 15.199], [1.982, 8.496, 15.265], [-3.571, 11.281, 15.266], [-0.78, 9.873, 15.28], [3.376, 7.832, 16.85], [1.299, 3.645, 16.787], [0.591, 9.179, 16.861], [-1.471, 5.069, 16.796], [-2.17, 10.602, 16.865], [-4.253, 6.426, 16.764], [-3.22, 8.501, 16.764], [-5.289, 4.358, 16.821], [2.328, 5.731, 16.775], [0.278, 1.569, 16.824], [-0.447, 7.117, 16.776], [-2.51, 2.964, 16.829], [0.948, 6.418, 18.35], [-1.131, 2.262, 18.414], [-1.85, 7.816, 18.357], [-3.923, 3.653, 18.434], [-4.597, 9.185, 18.369], [-6.666, 5.041, 18.481], [-5.622, 7.103, 18.41], [-3.552, 11.269, 18.451], [-0.088, 4.332, 18.4], [1.984, 8.498, 18.449], [-2.876, 5.723, 18.402], [-0.795, 9.886, 18.446]]}, "structure_relaxed_in_r2scan": {"lattice_angstrom": [[4.154, 8.308, 0.0], [-8.308, 4.154, 0.0], [5.737, 0.839, 36.11]], "species": ["C", "C", "C", "C", "Nb", "Nb", "C", "C", "Nb", "Nb", "Nb", "Nb", "Nb", "Nb", "Nb", "Nb", "Nb", "Nb", "C", "C", "C", "C", "C", "C", "Nb", "Nb", "Nb", "Nb", "Nb", "Nb", "As", "As", "As", "As", "As", "In", "In", "In", "In", "In", "As", "As", "As", "As", "As", "Ga", "Ga", "Ga", "Ga", "Ga", "As", "As", "As", "As", "As", "In", "In", "In", "In", "In", "As", "As", "As", "As", "As", "Ga", "Ga", "Ga", "Ga", "Ga", "As", "As", "As", "As", "As", "In", "In", "In", "In", "In", "As", "As", "As", "As", "As", "Ga", "Ga", "Ga", "Ga", "Ga", "As", "As", "As", "As", "As", "In", "In", "In", "In", "In", "As", "As", "As", "As", "Ga", "Ga", "As", "Ga", "Ga", "Ga", "As", "As", "As", "Nb", "Nb", "Nb", "Nb", "Nb", "Nb", "C", "C", "C", "C", "C", "C", "Nb", "Nb", "Nb", "Nb", "Nb", "Nb", "Nb", "Nb", "Nb", "Nb", "Nb", "C", "Nb", "C", "C", "C", "C", "C", "Nb", "Nb", "Nb", "Nb", "Nb", "Nb", "C", "C", "C", "C", "C", "C", "Nb", "Nb", "Nb", "Nb", "Nb", "Nb", "C", "C", "C", "C", "C", "C"], "cartesian_positions_angstrom": [[-6.172, 6.332, -16.219], [-3.375, 4.948, -16.206], [-0.643, 3.56, -16.195], [-4.087, 10.487, -16.135], [-7.227, 4.179, -16.116], [-2.361, 6.997, -16.137], [-1.323, 9.112, -16.113], [1.462, 7.714, -16.112], [-5.091, 8.497, -16.129], [-1.66, 1.502, -16.136], [0.4, 5.64, -16.107], [-4.414, 2.886, -16.118], [-4.774, 5.668, -14.777], [0.766, 2.841, -14.747], [-2.007, 4.251, -14.696], [-2.672, 9.76, -14.637], [2.807, 7.053, -14.637], [0.072, 8.412, -14.544], [-3.783, 7.741, -14.538], [-0.232, 0.768, -14.531], [-0.974, 6.333, -14.532], [-3.046, 2.185, -14.531], [1.793, 4.93, -14.552], [-5.815, 3.581, -14.548], [-1.615, 1.54, -13.12], [-5.314, 8.138, -13.121], [-2.4, 6.988, -13.114], [-7.031, 4.524, -13.115], [0.371, 5.51, -13.113], [-4.399, 3.007, -13.115], [-1.506, 9.211, -12.282], [1.615, 7.627, -12.283], [-4.541, 5.563, -12.178], [0.564, 2.924, -12.104], [-1.955, 4.253, -11.986], [2.322, 5.433, -10.469], [-2.188, 11.141, -10.334], [-2.12, 1.865, -10.24], [-2.033, 6.526, -10.207], [-6.329, 5.826, -10.028], [-4.16, 10.393, -8.703], [-0.099, 10.442, -8.718], [0.171, 6.188, -8.782], [-4.133, 6.245, -8.588], [-0.119, 2.07, -8.512], [-4.11, 4.141, -7.26], [-4.129, 8.346, -7.274], [-0.054, -0.043, -7.239], [-0.014, 4.225, -7.28], [0.005, 8.287, -7.384], [-6.232, 4.146, -5.924], [2.083, 4.166, -5.924], [2.023, 8.304, -5.915], [-2.061, 4.16, -5.893], [-2.042, 8.301, -5.939], [-2.077, 10.385, -4.323], [-6.231, 6.231, -4.323], [2.077, 6.231, -4.323], [-2.077, 2.077, -4.323], [-2.077, 6.231, -4.323], [-4.154, 2.077, -2.726], [-4.154, 6.231, -2.726], [-4.154, 10.385, -2.726], [0.0, 2.077, -2.726], [0.0, 6.231, -2.726], [-4.154, 4.154, -1.363], [-4.154, 8.308, -1.363], [0.0, 0.0, -1.363], [0.0, 4.154, -1.363], [0.0, 8.308, -1.363], [-6.231, 4.154, 0.0], [2.077, 4.154, 0.0], [2.077, 8.308, 0.0], [-2.077, 4.154, 0.0], [-2.077, 8.308, 0.0], [-2.077, 10.385, 1.597], [-6.231, 6.231, 1.597], [2.077, 6.231, 1.597], [-2.077, 2.077, 1.597], [-2.077, 6.231, 1.597], [-4.154, 2.077, 3.195], [-4.154, 6.231, 3.195], [-4.154, 10.385, 3.195], [0.0, 2.077, 3.195], [0.0, 6.231, 3.195], [-4.154, 4.154, 4.557], [-4.154, 8.308, 4.557], [0.0, 0.0, 4.557], [0.0, 4.154, 4.557], [0.0, 8.308, 4.557], [-6.276, 4.1, 5.957], [2.015, 4.209, 5.854], [2.072, 8.267, 5.972], [-2.007, 4.052, 5.901], [-2.024, 8.356, 5.982], [-6.634, 6.29, 7.377], [-1.806, 6.142, 7.424], [-1.857, 2.025, 7.606], [1.906, 6.156, 7.586], [-2.048, 10.406, 7.72], [-4.221, 6.437, 8.32], [-4.35, 10.422, 9.176], [-3.932, 2.434, 9.152], [-0.012, 6.163, 9.416], [-4.815, 4.801, 9.934], [-3.553, 8.078, 9.925], [0.056, 1.85, 9.625], [3.17, 7.941, 10.859], [0.671, 9.122, 10.917], [0.048, 4.239, 10.98], [-2.091, 10.578, 11.204], [-2.687, 5.672, 11.355], [-5.713, 7.266, 11.352], [-6.707, 4.925, 12.051], [-1.799, 7.981, 12.082], [-4.497, 9.488, 12.083], [0.985, 6.686, 12.092], [-3.932, 3.523, 12.127], [-1.184, 2.12, 12.133], [0.254, 1.63, 13.553], [2.308, 5.816, 13.528], [-3.212, 8.564, 13.53], [-5.251, 4.387, 13.543], [-0.414, 7.175, 13.559], [-2.475, 3.002, 13.587], [1.305, 3.698, 13.598], [-4.256, 6.486, 13.577], [-1.475, 5.098, 13.636], [3.383, 7.881, 13.697], [0.62, 9.247, 13.734], [-2.164, 10.641, 13.774], [-6.674, 5.085, 15.12], [-1.811, 7.872, 15.107], [0.956, 6.465, 15.124], [-4.579, 9.275, 15.131], [-3.892, 3.687, 15.15], [-5.636, 7.18, 15.111], [-1.114, 2.33, 15.144], [-2.839, 5.772, 15.119], [-0.082, 4.394, 15.132], [1.994, 8.561, 15.207], [-3.563, 11.347, 15.214], [-0.76, 9.929, 15.23], [3.396, 7.904, 16.772], [1.293, 3.678, 16.73], [0.542, 9.113, 16.803], [-1.42, 5.187, 16.78], [-2.151, 10.631, 16.8], [-4.234, 6.489, 16.677], [-3.215, 8.548, 16.73], [-5.278, 4.406, 16.766], [2.34, 5.775, 16.736], [0.284, 1.64, 16.77], [-0.435, 7.167, 16.732], [-2.499, 3.028, 16.781], [0.942, 6.44, 18.322], [-1.11, 2.359, 18.357], [-1.856, 7.784, 18.329], [-3.846, 3.784, 18.352], [-4.603, 9.223, 18.351], [-6.643, 5.123, 18.43], [-5.614, 7.164, 18.345], [-3.539, 11.334, 18.368], [-0.08, 4.377, 18.342], [2.004, 8.572, 18.372], [-2.875, 5.773, 18.345], [-0.769, 9.964, 18.362]]}}, {"contact_face": "(111)", "contact_strains_percent": [3.1, -3.8], "area_angstrom2": 103.5, "formula": "C60As44Ga22In22Nb73", "electron_barrier_eV": -0.13, "hole_barrier_eV": 0.65, "interface_energy_J_per_m2": 0.99, "rough_electron_barriers_at_the_semiconductors_upper_and_lower_faces_from_the_field_in_its_middle_eV": [-0.07, -0.18], "depth_of_the_deepest_atom_whose_bonding_differs_from_the_bulks_angstrom": 4.7, "k_mesh": [4, 2, 1], "largest_force_eV_per_angstrom": 0.112, "relaxation_settled": true, "thickest_mixed_layer_angstrom": 0.4, "contact_atoms": 133, "contact_atoms_over_3.6_angstrom_from_the_semiconductors": 102, "structure_from_the_learned_potential": {"lattice_angstrom": [[4.154, 8.308, 0.0], [-8.308, 8.308, 0.0], [-3.233, 2.137, 36.259]], "species": ["Nb", "Nb", "Nb", "Nb", "Nb", "Nb", "Nb", "Nb", "Nb", "Nb", "Nb", "Nb", "C", "C", "C", "C", "C", "C", "C", "C", "C", "C", "C", "C", "Nb", "Nb", "Nb", "Nb", "Nb", "Nb", "Nb", "Nb", "Nb", "Nb", "Nb", "Nb", "As", "As", "As", "As", "As", "As", "As", "Nb", "In", "In", "In", "Ga", "Ga", "Ga", "Ga", "Ga", "Ga", "As", "As", "As", "As", "As", "As", "In", "In", "In", "In", "In", "In", "As", "As", "As", "As", "As", "As", "Ga", "Ga", "Ga", "Ga", "Ga", "Ga", "As", "As", "As", "As", "As", "As", "In", "In", "In", "In", "In", "In", "As", "As", "As", "As", "As", "As", "Ga", "Ga", "Ga", "Ga", "Ga", "Ga", "As", "As", "As", "As", "As", "As", "In", "In", "In", "In", "In", "In", "In", "Ga", "Ga", "Ga", "Ga", "As", "As", "As", "As", "As", "As", "As", "Nb", "Nb", "Nb", "Nb", "Nb", "Nb", "Nb", "Nb", "Nb", "Nb", "Nb", "Nb", "C", "C", "C", "C", "C", "C", "C", "C", "C", "C", "C", "C", "Nb", "Nb", "Nb", "Nb", "Nb", "Nb", "Nb", "Nb", "Nb", "Nb", "Nb", "Nb", "C", "C", "C", "C", "C", "C", "C", "C", "C", "C", "C", "C", "Nb", "Nb", "Nb", "Nb", "Nb", "Nb", "Nb", "Nb", "Nb", "Nb", "Nb", "Nb", "C", "C", "C", "C", "C", "C", "C", "C", "C", "C", "C", "C", "Nb", "Nb", "Nb", "Nb", "Nb", "Nb", "Nb", "Nb", "Nb", "Nb", "Nb", "Nb", "C", "C", "C", "C", "C", "C", "C", "C", "C", "C", "C", "C"], "cartesian_positions_angstrom": [[-2.979, 4.306, -13.991], [-1.949, 12.616, -13.953], [-6.422, 9.821, -13.967], [-0.207, 9.844, -13.942], [1.523, 7.108, -13.976], [-4.718, 7.095, -13.936], [-3.674, 15.364, -13.95], [-1.585, 7.113, -13.961], [0.139, 4.292, -13.962], [-3.349, 9.823, -13.954], [2.903, 9.84, -13.916], [-5.057, 12.602, -13.942], [-3.544, 13.506, -12.65], [1.312, 10.78, -12.641], [-4.591, 5.241, -12.65], [-1.844, 10.777, -12.644], [-1.463, 5.254, -12.683], [3.025, 7.997, -12.624], [1.683, 5.243, -12.66], [0.283, 2.448, -12.614], [-3.187, 8.035, -12.624], [-6.298, 7.985, -12.613], [-0.09, 8.054, -12.61], [-4.915, 10.76, -12.618], [-3.054, 6.171, -11.551], [-0.286, 11.725, -11.481], [-2.065, 14.416, -11.477], [0.441, 0.617, -11.508], [0.113, 6.178, -11.552], [1.755, 3.373, -11.47], [-1.357, 3.469, -11.482], [1.414, 8.948, -11.399], [3.186, 6.193, -11.463], [-3.378, 11.692, -11.439], [-1.704, 9.008, -11.411], [-4.793, 8.974, -11.418], [0.344, 4.45, -9.562], [-2.996, 4.396, -9.516], [1.68, 7.091, -9.522], [-6.392, 9.892, -9.491], [-3.639, 14.346, -9.174], [-0.179, 9.838, -9.3], [-3.375, 9.929, -9.282], [-1.781, 12.066, -9.09], [-1.464, 6.903, -9.12], [-4.798, 6.651, -9.034], [3.147, 9.988, -9.066], [0.045, 12.566, -7.18], [-4.024, 8.288, -7.168], [-4.15, 12.303, -7.596], [0.166, -0.214, -7.475], [-0.026, 3.576, -7.267], [0.077, 8.111, -7.309], [-2.145, 12.429, -5.982], [-6.186, 8.335, -5.938], [2.123, 4.095, -6.086], [2.176, 8.259, -5.98], [-2.039, 4.174, -5.921], [-1.974, 8.349, -5.858], [-2.077, 10.385, -4.323], [-2.077, 14.54, -4.323], [-6.231, 10.385, -4.323], [2.077, 6.231, -4.323], [2.077, 10.385, -4.323], [-2.077, 6.231, -4.323], [0.0, 10.385, -2.726], [-4.154, 6.231, -2.726], [-4.154, 10.385, -2.726], [-4.154, 14.54, -2.726], [0.0, 2.077, -2.726], [0.0, 6.231, -2.726], [0.0, 12.462, -1.363], [-4.154, 8.308, -1.363], [-4.154, 12.462, -1.363], [0.0, 0.0, -1.363], [0.0, 4.154, -1.363], [0.0, 8.308, -1.363], [-2.077, 12.462, 0.0], [-6.231, 8.308, 0.0], [2.077, 4.154, 0.0], [2.077, 8.308, 0.0], [-2.077, 4.154, 0.0], [-2.077, 8.308, 0.0], [-2.077, 10.385, 1.597], [-2.077, 14.54, 1.597], [-6.231, 10.385, 1.597], [2.077, 6.231, 1.597], [2.077, 10.385, 1.597], [-2.077, 6.231, 1.597], [0.0, 10.385, 3.195], [-4.154, 6.231, 3.195], [-4.154, 10.385, 3.195], [-4.154, 14.54, 3.195], [0.0, 2.077, 3.195], [0.0, 6.231, 3.195], [0.0, 12.462, 4.557], [-4.154, 8.308, 4.557], [-4.154, 12.462, 4.557], [0.0, 0.0, 4.557], [0.0, 4.154, 4.557], [0.0, 8.308, 4.557], [-2.023, 12.483, 6.019], [-6.198, 8.283, 6.009], [2.031, 4.025, 5.97], [2.061, 8.349, 5.961], [-2.087, 4.071, 5.87], [-2.072, 8.421, 5.874], [1.511, 6.185, 7.332], [-1.936, 6.247, 7.308], [-5.367, 6.242, 7.509], [-2.01, 10.461, 7.693], [-1.941, 2.071, 7.675], [-6.406, 10.27, 7.785], [3.075, 6.333, 9.567], [-3.32, 6.242, 9.724], [-0.318, 6.409, 9.657], [-1.565, 3.63, 9.798], [-1.876, 8.949, 9.834], [-3.647, 11.933, 9.876], [0.048, 0.834, 9.878], [-4.855, 9.145, 9.879], [-0.363, 11.889, 9.895], [-2.334, 14.56, 9.941], [0.99, 8.986, 9.922], [1.432, 3.687, 9.94], [-6.652, 10.048, 11.856], [-4.912, 7.285, 11.866], [-2.101, 12.789, 11.902], [-1.452, 1.676, 11.923], [-3.842, 15.601, 11.912], [-5.253, 12.777, 11.928], [-0.068, 4.519, 11.93], [-0.38, 10.064, 11.943], [-3.52, 10.066, 11.939], [-3.164, 4.495, 11.958], [1.29, 7.275, 11.959], [-1.807, 7.253, 11.961], [0.065, 2.668, 13.068], [-6.489, 8.201, 13.066], [-3.722, 13.738, 13.07], [-5.118, 10.966, 13.086], [-4.756, 5.443, 13.081], [2.834, 8.182, 13.098], [-3.39, 8.204, 13.087], [1.457, 5.422, 13.105], [1.117, 10.97, 13.119], [-1.991, 10.974, 13.118], [-0.283, 8.192, 13.11], [-1.656, 5.441, 13.143], [0.222, 0.835, 14.388], [-2.195, 14.665, 14.383], [-4.979, 9.122, 14.39], [1.588, 3.589, 14.395], [2.992, 6.356, 14.396], [-1.512, 3.587, 14.413], [-3.586, 11.922, 14.41], [-1.864, 9.126, 14.413], [1.249, 9.126, 14.423], [-3.258, 6.38, 14.417], [-0.48, 11.92, 14.43], [-0.133, 6.359, 14.425], [-1.724, 7.299, 15.751], [0.011, 4.525, 15.748], [-6.57, 10.067, 15.733], [-4.846, 7.302, 15.744], [-3.102, 4.533, 15.749], [-1.373, 1.753, 15.741], [-3.795, 15.609, 15.728], [-2.075, 12.845, 15.745], [-0.338, 10.068, 15.744], [1.4, 7.296, 15.747], [-5.19, 12.837, 15.739], [-3.458, 10.068, 15.737], [-4.707, 5.467, 17.062], [1.182, 11.002, 17.067], [2.921, 8.237, 17.056], [-3.666, 13.782, 17.058], [-1.933, 11.002, 17.06], [-0.202, 8.24, 17.069], [1.534, 5.466, 17.063], [-5.049, 11.007, 17.051], [-3.323, 8.24, 17.061], [-1.587, 5.465, 17.067], [0.146, 2.694, 17.057], [-6.437, 8.244, 17.052], [-3.172, 6.401, 18.359], [-1.441, 3.628, 18.36], [0.289, 0.863, 18.358], [-2.134, 14.714, 18.355], [-0.403, 11.936, 18.355], [1.33, 9.172, 18.36], [3.06, 6.406, 18.36], [-3.518, 11.941, 18.351], [-1.788, 9.169, 18.362], [-0.053, 6.402, 18.36], [1.673, 3.632, 18.356], [-4.903, 9.174, 18.356], [-1.986, 12.882, 19.655], [-0.257, 10.115, 19.665], [1.474, 7.347, 19.654], [-5.099, 12.88, 19.649], [-3.371, 10.114, 19.652], [-1.638, 7.338, 19.662], [0.085, 4.58, 19.658], [-6.484, 10.108, 19.648], [-4.755, 7.346, 19.649], [-3.032, 4.572, 19.654], [-1.297, 1.802, 19.658], [-3.712, 15.651, 19.648], [-4.618, 5.499, 20.973], [1.263, 11.039, 20.984], [2.999, 8.27, 20.978], [-3.588, 13.814, 20.964], [-1.853, 11.06, 20.975], [-0.119, 8.267, 20.981], [1.614, 5.5, 20.968], [-4.969, 11.055, 20.968], [-3.235, 8.272, 20.972], [-1.508, 5.49, 20.975], [0.228, 2.729, 20.963], [-6.351, 8.284, 20.976]]}, "structure_relaxed_in_r2scan": {"lattice_angstrom": [[4.154, 8.308, 0.0], [-8.308, 8.308, 0.0], [-3.304, 2.174, 36.327]], "species": ["Nb", "Nb", "Nb", "Nb", "Nb", "Nb", "Nb", "Nb", "Nb", "Nb", "Nb", "Nb", "C", "C", "C", "C", "C", "C", "C", "C", "C", "C", "C", "C", "Nb", "Nb", "Nb", "Nb", "Nb", "Nb", "Nb", "Nb", "Nb", "Nb", "Nb", "Nb", "As", "As", "As", "As", "As", "As", "As", "Nb", "In", "In", "In", "Ga", "Ga", "Ga", "Ga", "Ga", "Ga", "As", "As", "As", "As", "As", "As", "In", "In", "In", "In", "In", "In", "As", "As", "As", "As", "As", "As", "Ga", "Ga", "Ga", "Ga", "Ga", "Ga", "As", "As", "As", "As", "As", "As", "In", "In", "In", "In", "In", "In", "As", "As", "As", "As", "As", "As", "Ga", "Ga", "Ga", "Ga", "Ga", "Ga", "As", "As", "As", "As", "As", "As", "In", "In", "In", "In", "In", "In", "In", "Ga", "Ga", "Ga", "Ga", "As", "As", "As", "As", "As", "As", "As", "Nb", "Nb", "Nb", "Nb", "Nb", "Nb", "Nb", "Nb", "Nb", "Nb", "Nb", "Nb", "C", "C", "C", "C", "C", "C", "C", "C", "C", "C", "C", "C", "Nb", "Nb", "Nb", "Nb", "Nb", "Nb", "Nb", "Nb", "Nb", "Nb", "Nb", "Nb", "C", "C", "C", "C", "C", "C", "C", "C", "C", "C", "C", "C", "Nb", "Nb", "Nb", "Nb", "Nb", "Nb", "Nb", "Nb", "Nb", "Nb", "Nb", "Nb", "C", "C", "C", "C", "C", "C", "C", "C", "C", "C", "C", "C", "Nb", "Nb", "Nb", "Nb", "Nb", "Nb", "Nb", "Nb", "Nb", "Nb", "Nb", "Nb", "C", "C", "C", "C", "C", "C", "C", "C", "C", "C", "C", "C"], "cartesian_positions_angstrom": [[-2.829, 4.214, -14.028], [-1.778, 12.483, -13.975], [-6.273, 9.703, -14.0], [-0.077, 9.733, -13.976], [1.672, 6.982, -14.001], [-4.582, 6.969, -13.92], [-3.513, 15.256, -13.979], [-1.437, 6.945, -13.956], [0.288, 4.173, -13.997], [-3.179, 9.725, -13.981], [3.058, 9.725, -13.94], [-4.914, 12.493, -13.941], [-3.375, 13.393, -12.693], [1.463, 10.647, -12.675], [-4.443, 5.129, -12.68], [-1.686, 10.65, -12.676], [-1.32, 5.124, -12.698], [3.168, 7.889, -12.681], [1.827, 5.12, -12.692], [0.42, 2.336, -12.665], [-3.05, 7.887, -12.623], [-6.148, 7.884, -12.642], [0.05, 7.918, -12.664], [-4.77, 10.642, -12.644], [-2.925, 6.01, -11.512], [-0.141, 11.596, -11.515], [-1.932, 14.311, -11.482], [0.564, 0.514, -11.559], [0.274, 6.02, -11.561], [1.891, 3.244, -11.5], [-1.226, 3.341, -11.509], [1.56, 8.779, -11.438], [3.321, 6.088, -11.522], [-3.219, 11.601, -11.462], [-1.527, 8.847, -11.511], [-4.699, 8.872, -11.434], [0.534, 4.319, -9.548], [-2.844, 4.178, -9.491], [1.833, 6.975, -9.514], [-6.292, 9.682, -9.492], [-3.536, 14.094, -9.234], [-0.242, 9.697, -9.341], [-3.379, 10.276, -8.976], [-1.482, 12.086, -9.107], [-1.278, 6.8, -9.127], [-4.56, 6.677, -9.05], [3.303, 9.84, -9.071], [0.072, 12.847, -7.119], [-3.989, 8.378, -7.199], [-4.177, 12.209, -7.531], [0.122, -0.438, -7.457], [0.011, 3.478, -7.262], [0.068, 8.088, -7.245], [-2.16, 12.409, -5.997], [-6.175, 8.33, -5.953], [2.088, 4.111, -6.038], [2.164, 8.263, -5.95], [-2.006, 4.181, -5.929], [-1.969, 8.346, -5.839], [-2.077, 10.385, -4.323], [-2.077, 14.54, -4.323], [-6.231, 10.385, -4.323], [2.077, 6.231, -4.323], [2.077, 10.385, -4.323], [-2.077, 6.231, -4.323], [0.0, 10.385, -2.726], [-4.154, 6.231, -2.726], [-4.154, 10.385, -2.726], [-4.154, 14.54, -2.726], [0.0, 2.077, -2.726], [0.0, 6.231, -2.726], [0.0, 12.462, -1.363], [-4.154, 8.308, -1.363], [-4.154, 12.462, -1.363], [0.0, 0.0, -1.363], [0.0, 4.154, -1.363], [0.0, 8.308, -1.363], [-2.077, 12.462, 0.0], [-6.231, 8.308, 0.0], [2.077, 4.154, 0.0], [2.077, 8.308, 0.0], [-2.077, 4.154, 0.0], [-2.077, 8.308, 0.0], [-2.077, 10.385, 1.597], [-2.077, 14.54, 1.597], [-6.231, 10.385, 1.597], [2.077, 6.231, 1.597], [2.077, 10.385, 1.597], [-2.077, 6.231, 1.597], [0.0, 10.385, 3.195], [-4.154, 6.231, 3.195], [-4.154, 10.385, 3.195], [-4.154, 14.54, 3.195], [0.0, 2.077, 3.195], [0.0, 6.231, 3.195], [0.0, 12.462, 4.557], [-4.154, 8.308, 4.557], [-4.154, 12.462, 4.557], [0.0, 0.0, 4.557], [0.0, 4.154, 4.557], [0.0, 8.308, 4.557], [-2.034, 12.462, 6.007], [-6.2, 8.284, 6.012], [2.048, 4.071, 5.94], [2.063, 8.359, 5.955], [-2.084, 4.127, 5.858], [-2.068, 8.357, 5.886], [1.69, 6.205, 7.412], [-1.976, 6.226, 7.417], [-5.342, 6.205, 7.5], [-1.915, 10.385, 7.645], [-1.882, 2.137, 7.609], [-6.26, 10.341, 7.749], [3.262, 6.325, 9.638], [-3.115, 6.225, 9.836], [-0.136, 6.323, 9.7], [-1.474, 3.419, 9.884], [-1.724, 8.973, 9.889], [-3.54, 11.83, 9.963], [0.197, 0.775, 10.014], [-4.694, 9.124, 9.913], [-0.232, 11.808, 9.973], [-2.088, 14.588, 10.036], [1.219, 8.904, 10.016], [1.574, 3.596, 10.035], [-6.527, 10.034, 11.982], [-4.763, 7.213, 12.015], [-1.952, 12.716, 11.96], [-1.296, 1.612, 12.06], [-3.665, 15.586, 12.031], [-5.083, 12.725, 12.021], [0.118, 4.476, 12.022], [-0.18, 10.012, 12.016], [-3.382, 9.997, 12.038], [-3.019, 4.448, 12.052], [1.444, 7.246, 12.085], [-1.605, 7.221, 12.054], [0.215, 2.636, 13.202], [-6.343, 8.151, 13.204], [-3.579, 13.692, 13.183], [-4.961, 10.93, 13.197], [-4.61, 5.383, 13.178], [2.996, 8.126, 13.224], [-3.21, 8.146, 13.188], [1.614, 5.37, 13.21], [1.271, 10.93, 13.226], [-1.844, 10.904, 13.189], [-0.122, 8.149, 13.234], [-1.495, 5.385, 13.216], [0.358, 0.784, 14.503], [-2.03, 14.59, 14.484], [-4.826, 9.085, 14.467], [1.753, 3.539, 14.507], [3.129, 6.323, 14.479], [-1.373, 3.536, 14.487], [-3.45, 11.855, 14.518], [-1.693, 9.07, 14.498], [1.391, 9.081, 14.518], [-3.107, 6.321, 14.509], [-0.336, 11.867, 14.511], [0.014, 6.304, 14.537], [-1.592, 7.243, 15.82], [0.147, 4.473, 15.823], [-6.436, 10.014, 15.813], [-4.706, 7.244, 15.808], [-2.976, 4.476, 15.818], [-1.237, 1.7, 15.825], [-3.659, 15.554, 15.816], [-1.94, 12.785, 15.805], [-0.202, 10.017, 15.819], [1.529, 7.242, 15.823], [-5.049, 12.775, 15.817], [-3.321, 10.014, 15.812], [-4.588, 5.412, 17.163], [1.315, 10.934, 17.161], [3.015, 8.172, 17.176], [-3.534, 13.714, 17.142], [-1.826, 10.964, 17.166], [-0.07, 8.173, 17.167], [1.655, 5.409, 17.176], [-4.911, 10.924, 17.166], [-3.217, 8.188, 17.16], [-1.458, 5.405, 17.157], [0.258, 2.65, 17.166], [-6.304, 8.187, 17.153], [-3.058, 6.334, 18.424], [-1.335, 3.566, 18.426], [0.406, 0.797, 18.426], [-2.029, 14.642, 18.423], [-0.298, 11.878, 18.429], [1.434, 9.106, 18.433], [3.174, 6.336, 18.428], [-3.403, 11.879, 18.428], [-1.679, 9.111, 18.426], [0.051, 6.332, 18.434], [1.781, 3.561, 18.431], [-4.8, 9.11, 18.424], [-1.898, 12.801, 19.704], [-0.153, 10.048, 19.686], [1.561, 7.266, 19.691], [-4.993, 12.803, 19.675], [-3.296, 10.03, 19.695], [-1.538, 7.253, 19.691], [0.167, 4.508, 19.694], [-6.388, 10.03, 19.71], [-4.656, 7.28, 19.666], [-2.936, 4.493, 19.693], [-1.197, 1.714, 19.685], [-3.628, 15.573, 19.682], [-4.537, 5.435, 21.027], [1.353, 10.969, 21.031], [3.085, 8.2, 21.035], [-3.494, 13.737, 21.031], [-1.764, 10.967, 21.038], [-0.036, 8.203, 21.037], [1.697, 5.422, 21.035], [-4.887, 10.972, 21.043], [-3.147, 8.194, 21.025], [-1.422, 5.427, 21.041], [0.314, 2.656, 21.038], [-6.269, 8.2, 21.039]]}}, {"contact_face": "(100)", "contact_strains_percent": [3.6, 3.6], "area_angstrom2": 86.3, "formula": "C40As46Ga20In20Nb48", "electron_barrier_eV": 0.0, "hole_barrier_eV": 0.52, "interface_energy_J_per_m2": 1.05, "rough_electron_barriers_at_the_semiconductors_upper_and_lower_faces_from_the_field_in_its_middle_eV": [0.16, -0.16], "k_mesh": [4, 4, 1], "largest_force_eV_per_angstrom": 0.119, "relaxation_settled": true, "thickest_mixed_layer_angstrom": 0.0, "contact_atoms": 88, "contact_atoms_over_3.6_angstrom_from_the_semiconductors": 56, "structure_from_the_learned_potential": {"lattice_angstrom": [[4.154, 8.308, 0.0], [-8.308, 4.154, 0.0], [3.14, 2.958, 38.251]], "species": ["C", "C", "C", "C", "C", "C", "C", "C", "Nb", "Nb", "Nb", "Nb", "Nb", "Nb", "Nb", "Nb", "Nb", "Nb", "Nb", "Nb", "Nb", "Nb", "Nb", "Nb", "C", "C", "C", "As", "As", "As", "As", "As", "As", "In", "In", "In", "In", "In", "As", "As", "As", "As", "As", "Ga", "Ga", "Ga", "Ga", "Ga", "As", "As", "As", "As", "As", "In", "In", "In", "In", "In", "As", "As", "As", "As", "As", "Ga", "Ga", "Ga", "Ga", "Ga", "As", "As", "As", "As", "As", "In", "In", "In", "In", "In", "As", "As", "As", "As", "As", "Ga", "Ga", "Ga", "Ga", "Ga", "As", "As", "As", "As", "As", "In", "In", "In", "In", "In", "As", "As", "As", "As", "As", "Ga", "Ga", "Ga", "Ga", "Ga", "As", "As", "As", "As", "As", "C", "C", "C", "C", "C", "Nb", "Nb", "Nb", "Nb", "Nb", "Nb", "Nb", "Nb", "Nb", "Nb", "Nb", "Nb", "Nb", "Nb", "C", "Nb", "C", "Nb", "C", "C", "C", "C", "C", "C", "Nb", "Nb", "Nb", "Nb", "Nb", "Nb", "Nb", "Nb", "C", "C", "C", "C", "C", "C", "C", "C", "Nb", "Nb", "Nb", "Nb", "Nb", "Nb", "Nb", "Nb", "C", "C", "C", "C", "C", "C", "C", "C"], "cartesian_positions_angstrom": [[-2.671, 6.802, -15.85], [1.484, 4.72, -15.852], [0.444, 7.85, -15.82], [-4.748, 2.645, -15.799], [-5.798, 5.752, -15.802], [-1.636, 3.689, -15.803], [-3.723, 9.906, -15.817], [-0.599, 0.568, -15.782], [2.515, 6.842, -15.941], [0.428, 2.604, -15.911], [-6.834, 3.709, -15.914], [-4.789, 7.814, -15.913], [-0.564, 5.774, -15.911], [-1.591, 8.9, -15.896], [-2.661, 1.596, -15.917], [-3.751, 4.691, -15.886], [1.504, 4.735, -13.799], [-2.689, 6.895, -13.793], [-1.518, 3.894, -13.749], [-4.848, 2.513, -13.714], [-3.738, 9.748, -13.755], [0.306, 7.718, -13.713], [-5.711, 5.929, -13.69], [-0.562, 0.501, -13.666], [-4.738, 7.849, -13.627], [-0.58, 5.774, -13.633], [-1.696, 8.862, -13.525], [-3.702, 4.718, -12.755], [-2.656, 1.614, -12.676], [0.446, 2.685, -12.654], [2.468, 6.752, -12.504], [-6.806, 3.665, -12.47], [-1.369, 8.109, -11.62], [-2.184, 5.672, -10.334], [-6.216, 5.924, -10.466], [-2.027, 10.4, -10.261], [-2.054, 2.744, -10.203], [2.049, 6.314, -9.986], [-4.205, 6.229, -8.732], [-0.13, 6.238, -8.663], [0.044, 2.047, -8.753], [-4.122, 2.149, -8.656], [-4.08, 10.363, -8.627], [-4.177, 4.205, -7.275], [-4.14, 8.258, -7.288], [0.004, 0.033, -7.287], [0.042, 4.115, -7.306], [0.001, 8.349, -7.293], [-6.239, 4.163, -5.916], [2.095, 4.15, -5.929], [2.077, 8.31, -5.939], [-2.062, 4.153, -5.949], [-2.069, 8.305, -5.931], [-2.077, 10.385, -4.323], [-6.231, 6.231, -4.323], [2.077, 6.231, -4.323], [-2.077, 2.077, -4.323], [-2.077, 6.231, -4.323], [-4.154, 2.077, -2.726], [-4.154, 6.231, -2.726], [-4.154, 10.385, -2.726], [0.0, 2.077, -2.726], [0.0, 6.231, -2.726], [-4.154, 4.154, -1.363], [-4.154, 8.308, -1.363], [0.0, 0.0, -1.363], [0.0, 4.154, -1.363], [0.0, 8.308, -1.363], [-6.231, 4.154, 0.0], [2.077, 4.154, 0.0], [2.077, 8.308, 0.0], [-2.077, 4.154, 0.0], [-2.077, 8.308, 0.0], [-2.077, 10.385, 1.597], [-6.231, 6.231, 1.597], [2.077, 6.231, 1.597], [-2.077, 2.077, 1.597], [-2.077, 6.231, 1.597], [-4.154, 2.077, 3.195], [-4.154, 6.231, 3.195], [-4.154, 10.385, 3.195], [0.0, 2.077, 3.195], [0.0, 6.231, 3.195], [-4.154, 4.154, 4.557], [-4.154, 8.308, 4.557], [0.0, 0.0, 4.557], [0.0, 4.154, 4.557], [0.0, 8.308, 4.557], [-6.244, 4.154, 5.973], [2.058, 4.083, 5.925], [2.079, 8.272, 5.92], [-2.058, 4.145, 5.939], [-2.069, 8.399, 5.902], [-1.959, 6.32, 7.418], [2.027, 6.15, 7.476], [-2.008, 2.031, 7.516], [-6.308, 6.207, 7.606], [-2.081, 10.411, 7.614], [-4.054, 6.259, 8.964], [-4.272, 10.424, 9.142], [0.069, 10.281, 9.137], [0.019, 6.252, 9.185], [-0.041, 2.059, 9.343], [-3.424, 4.144, 10.104], [-0.931, 4.234, 10.225], [-4.156, 8.276, 10.349], [3.235, 8.28, 10.452], [0.578, 8.259, 10.64], [-1.992, 8.929, 11.681], [-5.236, 4.305, 11.78], [-5.751, 7.763, 12.273], [-1.579, 5.574, 12.705], [-3.766, 11.847, 12.688], [0.509, 9.778, 13.51], [-2.667, 8.672, 13.518], [-0.579, 2.474, 13.536], [1.513, 6.649, 13.562], [-4.642, 4.576, 13.579], [-1.462, 10.706, 13.592], [-6.839, 5.739, 13.604], [-0.386, 7.749, 13.629], [0.521, 4.517, 13.689], [-3.739, 6.696, 13.693], [2.42, 8.798, 13.723], [-2.601, 3.359, 13.728], [-4.886, 9.775, 13.722], [-2.651, 8.732, 15.751], [-4.793, 4.588, 15.748], [-0.502, 2.492, 15.823], [1.482, 6.604, 15.84], [0.389, 9.738, 15.83], [-1.586, 5.644, 15.868], [-6.807, 5.592, 15.727], [-3.649, 11.831, 15.866], [-0.58, 7.674, 15.755], [-5.778, 7.672, 15.885], [0.449, 4.564, 15.768], [-1.632, 10.799, 15.739], [-3.683, 6.641, 15.753], [-2.636, 3.525, 15.758], [2.548, 8.72, 15.76], [-4.735, 9.773, 15.782], [-1.583, 10.791, 17.948], [-0.56, 7.692, 17.982], [2.514, 8.745, 17.946], [-4.741, 9.752, 17.977], [-3.688, 6.64, 17.964], [-2.661, 3.518, 17.955], [0.453, 4.564, 17.986], [-6.792, 5.608, 17.969], [-1.615, 5.605, 17.983], [-0.574, 2.486, 18.013], [-5.765, 7.678, 18.003], [-4.724, 4.561, 17.989], [0.466, 9.76, 18.008], [1.505, 6.642, 18.031], [-3.688, 11.834, 17.956], [-2.649, 8.716, 17.988], [-2.636, 8.743, 20.242], [-1.625, 5.606, 20.239], [1.516, 6.687, 20.255], [-5.751, 7.686, 20.234], [-4.724, 4.533, 20.241], [0.469, 9.766, 20.22], [-0.619, 2.466, 20.233], [-3.688, 11.833, 20.206], [-2.653, 3.533, 20.189], [2.547, 8.714, 20.156], [-6.803, 5.606, 20.203], [-1.615, 10.795, 20.151], [-0.577, 7.676, 20.228], [0.467, 4.564, 20.235], [-4.729, 9.755, 20.222], [-3.69, 6.638, 20.224]]}, "structure_relaxed_in_r2scan": {"lattice_angstrom": [[4.154, 8.308, 0.0], [-8.308, 4.154, 0.0], [2.892, 3.006, 38.12]], "species": ["C", "C", "C", "C", "C", "C", "C", "C", "Nb", "Nb", "Nb", "Nb", "Nb", "Nb", "Nb", "Nb", "Nb", "Nb", "Nb", "Nb", "Nb", "Nb", "Nb", "Nb", "C", "C", "C", "As", "As", "As", "As", "As", "As", "In", "In", "In", "In", "In", "As", "As", "As", "As", "As", "Ga", "Ga", "Ga", "Ga", "Ga", "As", "As", "As", "As", "As", "In", "In", "In", "In", "In", "As", "As", "As", "As", "As", "Ga", "Ga", "Ga", "Ga", "Ga", "As", "As", "As", "As", "As", "In", "In", "In", "In", "In", "As", "As", "As", "As", "As", "Ga", "Ga", "Ga", "Ga", "Ga", "As", "As", "As", "As", "As", "In", "In", "In", "In", "In", "As", "As", "As", "As", "As", "Ga", "Ga", "Ga", "Ga", "Ga", "As", "As", "As", "As", "As", "C", "C", "C", "C", "C", "Nb", "Nb", "Nb", "Nb", "Nb", "Nb", "Nb", "Nb", "Nb", "Nb", "Nb", "Nb", "Nb", "Nb", "C", "Nb", "C", "Nb", "C", "C", "C", "C", "C", "C", "Nb", "Nb", "Nb", "Nb", "Nb", "Nb", "Nb", "Nb", "C", "C", "C", "C", "C", "C", "C", "C", "Nb", "Nb", "Nb", "Nb", "Nb", "Nb", "Nb", "Nb", "C", "C", "C", "C", "C", "C", "C", "C"], "cartesian_positions_angstrom": [[-2.705, 6.886, -15.872], [1.462, 4.798, -15.875], [0.419, 7.916, -15.848], [-4.775, 2.713, -15.813], [-5.809, 5.836, -15.827], [-1.658, 3.768, -15.829], [-3.742, 9.972, -15.824], [-0.612, 0.638, -15.791], [2.52, 6.961, -15.886], [0.407, 2.647, -15.907], [-6.877, 3.788, -15.859], [-4.86, 7.92, -15.936], [-0.558, 5.801, -15.888], [-1.602, 8.985, -15.899], [-2.656, 1.668, -15.934], [-3.79, 4.742, -15.861], [1.463, 4.82, -13.82], [-2.711, 6.922, -13.814], [-1.55, 3.961, -13.778], [-4.854, 2.584, -13.719], [-3.751, 9.794, -13.76], [0.264, 7.782, -13.732], [-5.746, 6.023, -13.709], [-0.56, 0.619, -13.641], [-4.75, 7.921, -13.679], [-0.617, 5.854, -13.672], [-1.71, 8.891, -13.556], [-3.756, 4.792, -12.714], [-2.686, 1.687, -12.64], [0.438, 2.8, -12.54], [2.461, 6.826, -12.537], [-6.816, 3.721, -12.423], [-1.487, 8.162, -11.607], [-2.173, 5.66, -10.354], [-6.227, 5.895, -10.467], [-2.077, 10.413, -10.238], [-2.045, 2.754, -10.206], [2.105, 6.517, -9.985], [-4.199, 6.227, -8.726], [-0.102, 6.238, -8.685], [0.036, 2.018, -8.73], [-4.128, 2.134, -8.658], [-4.086, 10.37, -8.551], [-4.177, 4.19, -7.286], [-4.161, 8.24, -7.273], [-0.001, 0.037, -7.245], [0.046, 4.115, -7.325], [-0.018, 8.335, -7.311], [-6.231, 4.163, -5.902], [2.081, 4.15, -5.922], [2.056, 8.309, -5.93], [-2.062, 4.155, -5.951], [-2.079, 8.302, -5.926], [-2.077, 10.385, -4.323], [-6.231, 6.231, -4.323], [2.077, 6.231, -4.323], [-2.077, 2.077, -4.323], [-2.077, 6.231, -4.323], [-4.154, 2.077, -2.726], [-4.154, 6.231, -2.726], [-4.154, 10.385, -2.726], [0.0, 2.077, -2.726], [0.0, 6.231, -2.726], [-4.154, 4.154, -1.363], [-4.154, 8.308, -1.363], [0.0, 0.0, -1.363], [0.0, 4.154, -1.363], [0.0, 8.308, -1.363], [-6.231, 4.154, 0.0], [2.077, 4.154, 0.0], [2.077, 8.308, 0.0], [-2.077, 4.154, 0.0], [-2.077, 8.308, 0.0], [-2.077, 10.385, 1.597], [-6.231, 6.231, 1.597], [2.077, 6.231, 1.597], [-2.077, 2.077, 1.597], [-2.077, 6.231, 1.597], [-4.154, 2.077, 3.195], [-4.154, 6.231, 3.195], [-4.154, 10.385, 3.195], [0.0, 2.077, 3.195], [0.0, 6.231, 3.195], [-4.154, 4.154, 4.557], [-4.154, 8.308, 4.557], [0.0, 0.0, 4.557], [0.0, 4.154, 4.557], [0.0, 8.308, 4.557], [-6.239, 4.144, 5.933], [2.063, 4.07, 5.92], [2.073, 8.304, 5.904], [-2.065, 4.169, 5.923], [-2.069, 8.399, 5.888], [-1.97, 6.335, 7.433], [1.985, 6.175, 7.439], [-2.047, 2.072, 7.52], [-6.282, 6.162, 7.603], [-2.063, 10.418, 7.595], [-4.042, 6.189, 8.992], [-4.279, 10.41, 9.064], [0.044, 10.388, 9.177], [0.002, 6.223, 9.169], [-0.039, 2.061, 9.262], [-3.151, 4.176, 10.279], [-0.562, 4.196, 10.594], [-4.327, 8.25, 10.251], [3.255, 8.283, 10.338], [0.66, 8.291, 10.412], [-2.207, 8.919, 11.599], [-5.274, 4.333, 11.652], [-5.996, 7.876, 12.141], [-1.928, 5.745, 12.668], [-3.969, 11.953, 12.595], [0.253, 9.869, 13.435], [-2.908, 8.812, 13.449], [-0.873, 2.599, 13.402], [1.248, 6.785, 13.445], [-4.974, 4.71, 13.506], [-1.726, 10.788, 13.464], [-7.125, 5.848, 13.536], [-0.611, 7.879, 13.555], [0.194, 4.614, 13.454], [-4.04, 6.859, 13.626], [2.187, 8.932, 13.632], [-2.921, 3.467, 13.579], [-5.171, 9.928, 13.606], [-2.915, 8.915, 15.63], [-5.073, 4.644, 15.626], [-0.758, 2.737, 15.683], [1.16, 6.598, 15.695], [0.068, 9.939, 15.715], [-1.805, 5.712, 15.704], [-7.079, 5.728, 15.615], [-3.819, 11.899, 15.702], [-0.829, 7.807, 15.664], [-6.092, 7.832, 15.731], [0.183, 4.675, 15.638], [-1.881, 10.918, 15.665], [-3.954, 6.777, 15.648], [-2.921, 3.646, 15.643], [2.279, 8.86, 15.645], [-5.01, 9.9, 15.654], [-1.876, 10.922, 17.928], [-0.804, 7.821, 17.852], [2.276, 8.848, 17.781], [-5.019, 9.914, 17.842], [-3.944, 6.756, 17.808], [-2.902, 3.612, 17.844], [0.164, 4.691, 17.899], [-7.112, 5.726, 17.83], [-1.88, 5.727, 17.852], [-0.844, 2.61, 17.877], [-6.035, 7.803, 17.866], [-5.004, 4.687, 17.866], [0.196, 9.882, 17.895], [1.231, 6.77, 17.88], [-3.944, 11.953, 17.831], [-2.914, 8.842, 17.863], [-2.948, 8.75, 20.09], [-1.958, 5.769, 20.115], [1.273, 6.862, 20.108], [-5.962, 7.756, 20.097], [-4.954, 4.762, 20.098], [0.278, 9.83, 20.092], [-0.88, 2.515, 20.081], [-4.024, 12.007, 20.077], [-2.915, 3.648, 20.066], [2.273, 8.842, 20.016], [-7.067, 5.741, 20.081], [-1.875, 10.916, 20.044], [-0.843, 7.794, 20.092], [0.201, 4.692, 20.112], [-4.999, 9.873, 20.092], [-3.964, 6.766, 20.101]]}}], "notes_on_the_results": {"notes": ["in cell 3 the two interfaces together are rich in the semiconductor's anions, as the search could choose among a face's endings and add atoms; a real contact with fewer to draw on could have another barrier", "at electron barriers under 0.17 eV the Fermi level is inside r²SCAN's own conduction band, whose electrons may hold the barrier up", "the search could add or remove atoms at the chemical potentials given, as if from a reservoir, and the interface energy includes what that gained; had the two crystals been their only source, with pure elements left over or the alloy's proportions shifted, the same cells would give 1.76 J/m², or less if those elements reacted in turn", "along (001) this ordered alloy is a stack of pure planes, and the search tried only three of each face's four endings, so which parent compound's layer meets the contact, and a surplus of up to a plane, may come from that limit or from only a slight preference", "the calculated gap is 0.2 to 0.4 eV narrower than the measured one"]}, "run_times": ["structure search with the learned potential PET-MAD, 4 runs (167 to 221 atoms): 524 to 773 s each on 16 vCPUs (AMD EPYC, Intel Xeon).", "r²SCAN relaxation in our DFT code, 2 runs (167 to 174 atoms): 893 to 1,075 s each on 16 vCPUs (AMD EPYC, Intel Xeon).", "r²SCAN single point in our DFT code (167 atoms): 347 s on 60 vCPUs (AMD EPYC).", "r²SCAN relaxation in our DFT code (221 atoms): 610 s on 60 vCPUs (Intel Xeon).", "r²SCAN single point in our DFT code, 2 runs (174 to 221 atoms): 184 to 199 s each on 60 vCPUs (Intel Xeon)."]}